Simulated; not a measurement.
{"formula": "AuSnIrS3", "space_group": "Cmcm", "property": "orbital make-up of the electronic states", "method": {"name": "r²SCAN, with Löwdin's projections of the states", "program": "our DFT code", "known_error": "In our tests on 61 crystals, our DFT code and VASP agreed within 0.05 eV on a centre and 1 point on a share nine times in ten, but another choice of orbitals often changes a share by 10 to 60% of itself, and typically moves a centre by 0.1 eV, or by 0.3 for an early metal's d and 0.7 for a metal's p."}, "notes": ["Our DFT code projects the states on free atoms' orbitals, made orthogonal by Löwdin's method, and our own script averages over energy, so counts and shares are approximate.", "A shell's centre is the mean energy of the middle 80% of its filled states, over all its element's atoms, and its marks are the means around their 10% and 90% points. Its count includes its share of the bonds, so a formally empty shell has one too.", "Energies are from the Fermi level, and states are counted down to −12 eV, or −17 for Sn 5s, Sn 5p and S 3p. A shell may have gaps between its marks, so its centre is a mean and needn't be a level. Weight in a distant band can pull a mark far out, and the centre too.", "Densities of states are of both spins, and are converged to about 5%, except beside narrow peaks and in dips. Those at the Fermi level are averaged over about 0.1 eV, so beside a steep edge they take in its tail.", "The rest of the states lies in shells that aren't named, such as most elements' outer s, or in no orbital, as between the atoms. Most metals' empty p shells aren't projected on, so their neighbours' counts and shares take in part of that weight.", "These states are calculated without spin–orbit coupling, which would split Au 5d, Ir 5d and Sn 5p."], "values": {"filled_shells": {"Au 5d": {"electrons_per_atom": 9.6, "centre_eV": -3.89, "lower_mark_eV": -5.4, "upper_mark_eV": -2.1}, "Sn 5s": {"electrons_per_atom": 1.5, "centre_eV": -6.92, "lower_mark_eV": -10.8, "upper_mark_eV": -1.8}, "Sn 5p": {"electrons_per_atom": 2.1, "centre_eV": null, "lower_mark_eV": null, "upper_mark_eV": -0.6}, "Ir 5d": {"electrons_per_atom": 7.5, "centre_eV": -3.09, "lower_mark_eV": -6.0, "upper_mark_eV": -0.8}, "S 3p": {"electrons_per_atom": 4.5, "centre_eV": -3.95, "lower_mark_eV": -6.8, "upper_mark_eV": -0.8}}, "states_at_the_fermi_level_per_eV_per_atom": 0.3, "mean_states_per_eV_per_atom_in_ranges_from_the_fermi_level": {"−1.5 to 0 eV": 0.62, "−0.3 to 0 eV": 0.66, "0 to 0.3 eV": 0.16, "0 to 1.5 eV": 0.13}, "shares_at_the_fermi_level_percent": {"S 3p": 43, "Ir 5d": 24, "Sn 5p": 12, "Au 5d": 9, "Sn 5s": 3, "the rest": 9}, "states_at_the_fermi_level_per_eV_per_atom_of_its_element": {"Au 5d": 0.17, "Sn 5s": 0.053, "Sn 5p": 0.21, "Ir 5d": 0.42, "S 3p": 0.26}}, "structure": {"cell": {"a": 3.599, "b": 15.269, "c": 8.995}, "sites": [["Au", "4c", 0, 0.302, 0.25], ["Sn", "4c", 0, 0.6681, 0.25], ["Ir", "4a", 0, 0, 0], ["S", "4c", 0, 0.045, 0.25], ["S", "8f", 0, 0.3985, 0.0276]], "relaxed_in": "r²SCAN", "starting_structure": "a calculated one from the Open Quantum Materials Database"}, "ground_state": {"method": "r²SCAN", "program": "our DFT code", "energy_above_hull_meV_per_atom": 84, "magnetic_order": "none"}, "notes_on_the_results": {"notes": ["Part of Sn 5p lies far down, among the s bands, which pull its lower mark down to −12.5 eV, and can pull its centre too, which comes out at −4.44 eV, so neither is given as a value.", "Within 1.5 eV of the Fermi level the density of states, per eV and atom and averaged over about 0.1 eV, is highest (0.75) at −0.95 eV. Within 1.5 eV of the Fermi level it is lowest (0.087) at +0.90 eV."]}, "run_times": {"this_property": ["Our DFT code, r²SCAN single point with density of states (12 atoms, 400 k-points, 2,888-point k-mesh for the density of states): 50 s on 16 vCPUs (AMD EPYC)."]}}